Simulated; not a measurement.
{"material": "P6₃/mmc Sm(0001) on P4/mbm Hf₃Si₂(110)", "family": "joints between two conductors", "design": {"substrate": "Hf3Si2", "film": "Sm", "fit": 1}, "method": "One abrupt interface between two stoichiometric slabs in vacuum, at 0 K, with the film strained to the substrate. Indices are on the axes of each space group's standard setting. Each crystal was relaxed beforehand in r²SCAN+rVV10 in VASP. The learned potential PET-MAD ranked its faces and endings, and with D3 chose the arrangement, and but for magnetic metals and some other magnets set the film's thinning and inner displacements and each slab's far face, which DFT holds as they are. r²SCAN+rVV10 in our DFT code (PAW, 480 eV, dipole correction) relaxed up to 6 Å on each side of the interface, and the same atoms of each slab alone, for up to three pairs of endings. The values are those of the pair with the highest work of separation less the cost of its two cuts, which is the potential's less what the bare slabs gain in DFT.", "check_against_measurements": {"summary": "The works were compared with published values for 30 pairs. The 6 pairs of solid elements, whose values rest on estimated surface energies, were 0.27 J/m² off (root mean square), but the 24 of a metal on a carbide, nitride or boride, mostly measured as liquid drops and then raised by 28% (the median by which the solid metals' calculated surface energies exceed their liquids' measured surface tensions), were 1.3 J/m² too high on average, and their differences hardly beat predicting none (1.15 against 1.26 J/m²). The work functions of 41 faces, nearly all of elements, were 0.31 eV off, and 0.11 eV too low on average. Works between other compounds, and the distance, are unchecked. About a fifth of the library was added after this comparison: most of its magnets, ordered alloys and semimetals, every crystal of over 24 atoms, and those with Pr, Nd or a noble gas.", "properties": {"work of separation": {"bar": "missed, with an error in a change of 1.18 J/m², against a bar of 0.45 and 1.44 for predicting no change", "least_change_taken_as_resolved": "1.45 J/m²"}, "contact potential": {"bar": "missed, with an error in a change of 0.41 eV, against a bar of 0.30 and 0.82 for predicting no change", "least_change_taken_as_resolved": "0.45 eV"}}}, "known_limit": "Where our DFT code holds a lanthanide's 4f shell in the core, it uses pslibrary's PAW files with an added f projector. That projector was set by agreement with VASP, so a repeat in VASP isn't wholly independent.", "warnings": ["The 4f electrons of Sm are held in the core, as for a trivalent atom, by pslibrary's PAW files with an added f projector that was set by agreement with VASP.", "Nothing tests how far the two crystals would react in time, or whether this interface could be grown. Other faces, endings or oxygen contents can give very different values."], "caution": "Some of these results are doubtful; see the notes after them.", "substrate": {"formula": "Hf3Si2", "space_group": "P4/mbm", "lattice_lengths_A": [6.986, 6.986, 3.644], "face": "(110)", "cells_in_the_ending": 1, "outer_planes_before_relaxing": "Si, Hf at 0.5 Å, Hf₂ at 1.2 Å, Hf at 2.0 Å", "on_the_relaxed_bare_face": "each element's outermost atom lies at a depth of 0.0 Å for Si and 0.5 Å for Hf", "bare_work_function_eV": 4.43}, "film": {"formula": "Sm", "space_group": "P6_3/mmc", "lattice_lengths_A": [3.631, 3.631, 11.685], "face": "(0001)", "cells_in_the_ending": 1, "outer_planes_before_relaxing": "Sm, Sm at 2.9 Å", "note": "The lattice lengths are the unstrained crystal's, and the bare levels the strained film's.", "bare_work_function_eV": 3.31}, "fit": "6 cells of Sm(0001) on 2 of Hf₃Si₂(110), with [11-20] along [001], in 72.0 Å² and 84 atoms; the film is strained by +4.7% and +0.4% in the plane and −1.5% along its normal", "values": {"work_of_separation_J_per_m2": 3.52, "shortest_distance_across_A": 2.98, "contact_potential_eV": -1.12}, "standard_errors": {}, "definitions": {"work_of_separation_J_per_m2": "The energy to part the interface into two relaxed slabs, with the film still strained.", "shortest_distance_across_A": "The shortest distance between an atom of the substrate and one of the film.", "contact_potential_eV": "The film's work function less the substrate's, on the bare faces that join."}, "search": ["the learned potential PET-MAD, with D3's dispersion, relaxed 30 placings of 3 pairs of endings, and has a work of separation of 3.51 J/m² for this one", "Hf₃Si₂ ends, before relaxing and in one cell of its face, in Si, Hf at 0.5 Å, Hf₂ at 1.2 Å, Hf at 2.0 Å", "Sm ends, before relaxing and in one cell of its face, in Sm, Sm at 2.9 Å", "the potential has no spin, and was given Y in place of Sm"], "other_endings": ["in the same DFT with Hf₃Si₂ ending in Si, Hf₂Si₂ at 1.2 Å, Si at 2.4 Å, Hf at 2.9 Å, which ranks 0.48 J/m² behind: contact potential −1.32 eV and work of separation 3.01 J/m², with a bare work function of 4.63 eV for Hf₃Si₂ and Sm–Si nearest across (its joined cell's furthest atom, of Sm, moved 1.81 Å; less sure, for a rearranged joined cell and a rearranged bare slab)", "in the same DFT with Hf₃Si₂ ending in Hf, Hf₂ at 0.8 Å, Hf at 1.5 Å, Si at 2.0 Å, which ranks 0.64 J/m² behind: contact potential −0.85 eV and work of separation 2.85 J/m², with a bare work function of 4.16 eV for Hf₃Si₂ and Sm–Hf nearest across (its joined cell's furthest atom, of Sm, moved 0.50 Å; less sure, for a rearranged bare slab)"], "bonding": "shortest distance across 2.98 Å (Sm–Si, the film's atom first); contacts within 1.17 times their covalent radii and 0.7 Å of both atoms' shortest: Sm–Si 11.1 per nm² at 2.98–3.03 Å, Sm–Hf 18.1 per nm² at 3.23–3.67 Å", "structure": {"cell_A": [[3.644, 0.0, 0.0], [0.0, 19.761, 0.0], [0.0, 0.0, 38.4]], "symbols": "Hf Hf Si Si Si Hf Hf Hf Hf Si Hf Hf Si Si Si Hf Hf Hf Hf Si Hf Hf Si Si Si Hf Hf Hf Hf Si Hf Hf Si Si Si Hf Hf Hf Hf Si Hf Hf Si Si Si Hf Hf Hf Hf Si Hf Hf Si Si Si Hf Hf Hf Hf Si Sm Sm Sm Sm Sm Sm Sm Sm Sm Sm Sm Sm Sm Sm Sm Sm Sm Sm Sm Sm Sm Sm Sm Sm", "substrate_atoms": 60, "positions_from_the_learned_potential_A": [[1.82, 4.25, 7.47], [1.82, 0.69, 7.47], [3.64, 6.19, 7.32], [3.64, 8.63, 7.32], [3.64, 2.47, 8.45], [1.82, 7.41, 8.98], [3.64, 0.01, 9.8], [3.64, 4.93, 9.8], [1.82, 2.47, 10.53], [0.0, 7.41, 11.03], [1.82, 9.12, 12.26], [1.82, 5.7, 12.26], [0.0, 1.25, 12.26], [0.0, 3.69, 12.26], [0.0, 7.41, 13.48], [1.82, 2.47, 13.97], [0.0, 4.94, 14.73], [0.0, 0.0, 14.73], [1.82, 7.41, 15.48], [3.64, 2.47, 15.95], [1.81, 4.2, 17.16], [1.82, 0.75, 17.17], [3.64, 6.19, 17.2], [0.0, 8.63, 17.2], [3.63, 2.47, 18.35], [1.81, 7.41, 18.91], [3.64, 0.02, 19.69], [3.62, 4.92, 19.67], [1.8, 2.48, 20.28], [3.63, 7.4, 20.94], [1.82, 14.13, 7.47], [1.82, 10.57, 7.47], [3.64, 16.07, 7.32], [3.64, 18.51, 7.32], [3.64, 12.35, 8.45], [1.82, 17.29, 8.98], [3.64, 9.89, 9.8], [3.64, 14.81, 9.8], [1.82, 12.35, 10.53], [0.0, 17.29, 11.03], [1.82, 19.0, 12.26], [1.82, 15.58, 12.26], [0.0, 11.13, 12.26], [0.0, 13.57, 12.26], [0.0, 17.29, 13.48], [1.82, 12.35, 13.97], [0.0, 14.82, 14.73], [0.0, 9.88, 14.73], [1.83, 17.29, 15.48], [0.0, 12.35, 15.95], [1.83, 14.08, 17.16], [1.83, 10.63, 17.16], [0.01, 16.07, 17.2], [0.0, 18.51, 17.2], [0.01, 12.35, 18.35], [1.83, 17.29, 18.91], [0.0, 9.9, 19.69], [0.02, 14.8, 19.67], [1.84, 12.36, 20.29], [0.02, 17.28, 20.94], [2.66, 7.22, 31.08], [2.66, 9.38, 28.33], [2.96, 7.23, 25.34], [1.85, 9.25, 22.36], [0.84, 3.93, 31.08], [0.84, 6.09, 28.33], [1.07, 4.02, 25.59], [1.77, 5.51, 22.33], [2.66, 0.64, 31.08], [2.66, 2.79, 28.33], [2.59, 0.6, 25.58], [3.58, 2.43, 22.92], [0.84, 17.1, 31.08], [0.84, 19.26, 28.33], [0.56, 17.11, 25.34], [1.79, 19.12, 22.35], [2.66, 13.81, 31.08], [2.66, 15.97, 28.33], [2.41, 13.9, 25.57], [1.88, 15.4, 22.34], [0.84, 10.52, 31.08], [0.84, 12.67, 28.33], [0.9, 10.47, 25.59], [0.05, 12.33, 22.93]], "relaxed_positions_A": [[1.82, 4.25, 7.47], [1.82, 0.69, 7.47], [3.64, 6.19, 7.32], [3.64, 8.63, 7.32], [3.64, 2.47, 8.45], [1.82, 7.41, 8.98], [3.64, 0.01, 9.8], [3.64, 4.93, 9.8], [1.82, 2.47, 10.53], [0.0, 7.41, 11.03], [1.82, 9.12, 12.26], [1.82, 5.7, 12.26], [0.0, 1.25, 12.26], [0.0, 3.69, 12.26], [0.0, 7.41, 13.48], [1.82, 2.47, 13.97], [0.0, 4.94, 14.73], [0.0, 0.0, 14.73], [1.82, 7.41, 15.48], [3.64, 2.47, 15.97], [1.82, 4.18, 17.19], [1.82, 0.75, 17.19], [3.64, 6.18, 17.22], [0.0, 8.63, 17.22], [3.64, 2.47, 18.4], [1.82, 7.41, 18.9], [3.64, 0.02, 19.69], [3.64, 4.91, 19.69], [1.82, 2.46, 20.34], [3.64, 7.4, 20.92], [1.82, 14.13, 7.47], [1.82, 10.57, 7.47], [3.64, 16.07, 7.32], [3.64, 18.51, 7.32], [3.64, 12.35, 8.45], [1.82, 17.29, 8.98], [3.64, 9.89, 9.8], [3.64, 14.81, 9.8], [1.82, 12.35, 10.53], [0.0, 17.29, 11.03], [1.82, 19.0, 12.26], [1.82, 15.58, 12.26], [0.0, 11.13, 12.26], [0.0, 13.57, 12.26], [0.0, 17.29, 13.48], [1.82, 12.35, 13.97], [0.0, 14.82, 14.73], [0.0, 9.88, 14.73], [1.82, 17.29, 15.48], [0.0, 12.35, 15.97], [1.82, 14.06, 17.2], [1.82, 10.63, 17.19], [0.0, 16.06, 17.22], [0.0, 18.51, 17.22], [0.0, 12.34, 18.4], [1.82, 17.29, 18.9], [0.0, 9.89, 19.68], [0.0, 14.79, 19.7], [1.82, 12.33, 20.34], [0.0, 17.28, 20.91], [2.65, 7.31, 31.2], [2.65, 9.47, 28.45], [2.96, 7.32, 25.36], [1.85, 9.29, 22.39], [0.83, 4.02, 31.2], [0.83, 6.17, 28.45], [1.03, 4.1, 25.67], [1.83, 5.53, 22.39], [2.65, 0.72, 31.2], [2.65, 2.88, 28.45], [2.58, 0.68, 25.67], [3.63, 2.45, 23.01], [0.83, 17.19, 31.2], [0.83, 19.35, 28.45], [0.54, 17.22, 25.34], [1.8, 19.14, 22.39], [2.65, 13.9, 31.2], [2.65, 16.05, 28.45], [2.46, 13.98, 25.66], [1.82, 15.44, 22.39], [0.83, 10.61, 31.2], [0.83, 12.76, 28.45], [0.89, 10.55, 25.67], [0.01, 12.37, 23.02]], "largest_force_eV_per_A": 0.021}, "notes_on_the_results": {"warnings": ["The joined cell has rearranged, moving an atom of Sm in Sm by 2.1 Å, and another search could end elsewhere.", "Alone, the slab of Sm has rearranged, moving an atom of Sm by 2.1 Å, much as in the joined cell. Its bare levels are that slab's, and the work is measured against it."]}, "run_times": ["structure search with the learned potential PET-MAD and D3 (84 atoms): 170 s on 16 vCPUs (AMD EPYC).", "r²SCAN+rVV10 relaxation of a slab in our DFT code, 7 runs (24 to 84 atoms): 91 to 633 s each on 16 vCPUs (AMD EPYC).", "r²SCAN+rVV10 single point of a slab in our DFT code, 6 runs (60 to 84 atoms): 72 to 337 s each on 16 vCPUs (AMD EPYC).", "r²SCAN+rVV10 single point of a slab in our DFT code (24 atoms): 78 s on 16 vCPUs (AMD EPYC)."]}